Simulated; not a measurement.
{"formula": "MoFe5Pt6", "space_group": "Immm", "property": "plasma frequency and Fermi velocity", "method": {"name": "r²SCAN", "program": "The DFT code and BoltzTraP2 26.3.1", "known_error": "In our tests on 28 metals, its plasma frequencies missed the measured ones by 13% in the median and were mostly too high, most of all in the magnets Fe and FeSn, at 1.7 and 2.6 times the measured."}, "notes": ["BoltzTraP2 interpolated the bands from 3789 irreducible k-points. The sums over the Fermi surface are at 300 K, without spin–orbit coupling. The plasma frequency is Drude's, unscreened. All electrons are taken to have one mean free path λ, which isn't calculated. Correlations that make electrons heavier are left out.", "These are the figures of the magnetic order that is given, and can change much with that order.", "The remaining notes are on the crystal's structure and ground state.", "r²SCAN puts the magnetic metals Cr, Fe and Co too low in energy beside many of their compounds, so one that has been made can seem unstable, most of all where that element is among its competing phases.", "r²SCAN can give a metal moments that are too large, or that the real one lacks, and can choose the wrong order."], "values": {"plasma_frequency_eV": 4.13, "rms_fermi_velocity_1e5_m_per_s": 4.12, "resistivity_times_mean_free_path_1e-16_ohm_m2": 12.9, "lowest_plasma_frequency_eV": 3.69, "highest_plasma_frequency_eV": 4.54, "resistivity_times_mean_free_path_along_best_axis_1e-16_ohm_m2": 10.2, "resistivity_times_mean_free_path_along_worst_axis_1e-16_ohm_m2": 15.7, "spin_polarisation_of_current_percent": 2}, "structure": {"cell": {"a": 3.84, "b": 7.624, "c": 11.577}, "sites": [["Mo", "2a", 0, 0, 0], ["Fe", "2d", 0.5, 0, 0.5], ["Fe", "4i", 0, 0, 0.3351], ["Fe", "4j", 0.5, 0, 0.1668], ["Pt", "4h", 0, 0.2496, 0.5], ["Pt", "8l", 0, 0.2495, 0.1674]], "relaxed_in": "r²SCAN", "starting_structure": "a calculated one from the Alexandria database"}, "ground_state": {"method": "r²SCAN", "program": "dft", "energy_above_hull_meV_per_atom": 28, "magnetic_order": "ferrimagnetic"}, "notes_on_the_results": {"notes": ["The plasma frequency is 4.54 eV along a, 4.11 along b and 3.69 along c, with a root mean square of 4.13.", "The resistivity times λ is 10.2 × 10⁻¹⁶ Ω m² along a, 14.0 along b and 15.7 along c, with a harmonic mean of 12.9.", "The mean plasma frequency is 2.95 eV for the majority spin and 2.90 eV for the minority spin, which add in squares. In these sums the two spins have 0.21 and 0.34 states per eV and atom, with root-mean-square velocities of 4.76 and 3.67 × 10⁵ m/s. With one relaxation time, the current's spin polarisation is 2%, in favour of the majority spin."]}, "run_times": {"this_property": ["r²SCAN single point with band energies, 24 runs (12 atoms, 540 k-points, spin-polarised): from 28 s (bands at 78 k-points) to 64 s (bands at 316 k-points) on 16 vCPUs (AMD EPYC), summing to 19 min.", "BoltzTraP2, band interpolation and Boltzmann transport, 4 runs (12 atoms, 14 bands): from 6 s (78 irreducible k-points) to 15 s (1,319 irreducible k-points) on 4 vCPUs (AMD EPYC), summing to 39 s.", "BoltzTraP2, band interpolation and Boltzmann transport (12 atoms, 14 bands, 3,789 irreducible k-points): 89 s on 32 vCPUs (AMD EPYC).", "Together these used 5.9 vCPU-hours."]}}